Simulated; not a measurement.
{"formula": "Y2NiAu", "space_group": "P2_1/m", "property": "electric field gradients and quadrupole couplings", "method": {"name": "r²SCAN", "program": "our DFT code", "known_error": "These runs use's own PAW data, which differ from the ground state's."}, "notes": ["The gradients are for atoms at rest. Vzz is the tensor's principal value of largest size. A coupling is the size of eQVzz/h, for the isotope's tabulated quadrupole moment Q (Stone, IAEA, INDC(NDS)-0833, 2021). A site's number counts its element's sites in the structure's order.", "Spin–orbit coupling is left out, which can move the gradients at and beside Au. In our tests it moved some heavy elements' by next to nothing, and Bi's in Bi₂Se₃ by over half."], "caution": "Some of these results are doubtful; see the notes after them.", "structure": {"cell": {"a": 5.583, "b": 4.435, "c": 7.609, "beta": 110.68}, "sites": [["Y", "2e", 0.2121, 0.25, 0.4332], ["Y", "2e", 0.2286, 0.25, 0.9261], ["Ni", "2e", 0.6565, 0.25, 0.2903], ["Au", "2e", 0.659, 0.25, 0.7868]], "relaxed_in": "r²SCAN", "starting_structure": "a calculated one from the Alexandria database"}, "values": {"sites": {"Y1": {"Vzz_1e21_V_per_m2": 1.4, "asymmetry": 0.45}, "Y2": {"Vzz_1e21_V_per_m2": 1.54, "asymmetry": 0.13}, "Ni": {"Vzz_1e21_V_per_m2": -2.36, "asymmetry": 0.63, "isotope": "61Ni", "quadrupole_coupling_size_MHz": 9.25, "highest_NQR_line_MHz": 4.92}, "Au": {"Vzz_1e21_V_per_m2": -19.9, "asymmetry": 0.63, "Vzz_axis": "along b", "isotope": "197Au", "quadrupole_coupling_size_MHz": 263, "highest_NQR_line_MHz": 140}}}, "ground_state": {"method": "r²SCAN", "program": "our DFT code", "energy_above_hull_meV_per_atom": 22, "magnetic_order": "none"}, "notes_on_the_results": {"notes": ["By Löwdin's projections in our DFT code, Au's d orbitals hold 9.56 electrons, and dxy + dx²−y² − (dxz + dyz)/2 − dz² is 0.00, with z along the axis of Vzz. These counts move charge from anions to cations, so they compare only between sites with like neighbours, and to about 0.03 electron. A positive imbalance makes Vzz more positive, but uneven p orbitals, which aren't counted, often outweigh it.", "The gradient at Au is less sure than the known error says. Those of linear gold(I) were 11 to 38% too small, and those of square-planar gold(III) up to 1.9 mm/s off, most of all where the measured one is near zero.", "The gradient at Ni is less sure than the known error says. In our repeats of gradients over 0.3 × 10²¹ V/m² that passed our other checks, our DFT code's and VASP's sizes differed by over a quarter at 17 of 48 sites of Ni, against 4% of the sites of most other elements.", "At Y1, Y2 and Ni, a coarser mesh of k-points may change the gradient by up to a quarter, or by 0.04 × 10²¹ V/m² where it is small."]}, "run_times": {"this_property": ["Our DFT code, r²SCAN single point with electric field gradients (8 atoms, 2,288 k-points): 53 s on 16 vCPUs (Intel Xeon).", "Our DFT code, r²SCAN single point with electric field gradients on a coarser k-mesh as a check (8 atoms, 1,080 k-points): 59 s on 4 vCPUs (Intel Xeon).", "Our DFT code, r²SCAN single point (8 atoms, 528 k-points): 19 s on 16 vCPUs (AMD EPYC).", "Together these used 23 vCPU-minutes."]}}